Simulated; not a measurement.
{"title": "A matched pair for the selective deposition of Ru: Ru(tmm)(CO)₃, with hexyne as the inhibitor, on Ru(0001) and on HfO₂", "precursor": "Ru(tmm)(CO)₃ [tricarbonyl(trimethylenemethane)ruthenium]", "inhibitor": "hexyne [3-hexyne]", "co-reactant": "H₂ [hydrogen]", "series": ["Selective deposition: each precursor, after hexyne [3-hexyne], on two surfaces. The first is bare Ru(0001), and the second is amorphous HfO₂ with 6.7 OH per nm²", "Selective deposition: Ru(tmm)(CO)₃ [tricarbonyl(trimethylenemethane)ruthenium], after each inhibitor, on two surfaces. The first is bare Ru(0001), and the second is amorphous HfO₂ with 6.7 OH per nm²", "Selective deposition: Ru(tmm)(CO)₃ [tricarbonyl(trimethylenemethane)ruthenium], after hexyne [3-hexyne], on two surfaces. The first is bare Ru(0001), and the second is each member in turn"], "method": "Plane-wave PAW DFT, on periodic slabs. Learned potentials quenched any glass and proposed the poses and paths, and r²SCAN+rVV10 refined the lowest, so it gives the structures, bond lengths and charges. The other functionals' energies are single points on those structures, with hybrids only where the slab has a gap. A lower pose or path may exist, and only a few sorts of first reaction were searched. On a layer those were up to three sorts at what is left of the surface, and one attack on the inhibitor.", "known_errors": "Such calculations failed our test of whether they predict a measured selectivity. A kinetic rule, which we fixed beforehand, turned their energies into a call of growth on one surface, on the other, or with no selectivity. It was right for 22 of 50 published cases (44%), where always saying “no selectivity” is right for 25. Of the 25 selective cases it got 6 and had 3 backwards, and it called 9 of the other 25 selective. Where all the functionals agreed it was right for 19 of 38. On 24 further cases it got 11, as does that same guess. This tests the slabs, the energies and that rule together, and says nothing of any one energy's accuracy. The simpler comparisons of rates that are given here weren't tested themselves, and neither they nor the methods' agreement should be read as a forecast of whether or where a film grows. Each surface is one small, ideal patch, which is taken to stay as it is. A rate is that of the most reactive site that was found, however scarce, so a face with few such sites can seem as reactive as one with many. Steps, grain boundaries, dirt, later reactions, the precursor's decomposition in the gas and the growth of nuclei are left out, so a ratio of first steps' rates isn't a film's selectivity. This method's transition states missed our check against measurements: r²SCAN+rVV10 put 18 of 19, mostly of small molecules on silicon and metals, lower against the gas than experiments do, and was off by 0.38 eV on average (76% of their mean size, or 3.7 decades in a rate at 250 °C), and rev-vdW-DF2 by 0.30 eV (59%). A second check judged r²SCAN+rVV10's mean errors by pass marks that we fixed beforehand. Its measurements are mostly of small molecules, and its desorptions mostly of weakly bound ones, near 200 K. The 55 free-energy barriers to desorption from metals were 22% off, mostly too high, which passes, but is no better than guessing one value for all (rev-vdW-DF2 was 30% off, mostly too low, and misses). Without Au and Ag r²SCAN+rVV10's error is 32%, which would miss. The 31 on bare oxides and graphite were 18% off, which passes (rev-vdW-DF2 was 29% off, and misses). The 20 prefactors of desorption were 1.5 decades off, mostly too high, which only just passes, but is no better than guessing one value for all. The 16 free-energy barriers to a first reaction on metals were 26% off, mostly too low, which misses (rev-vdW-DF2 was 26% off, mostly too low, and misses). The 14 free-energy barriers to a layer's decomposition on metals were 51% off, mostly too high, which misses, and is no better than guessing one value for all (rev-vdW-DF2 was 50% off, and misses). The worst was four times too high, in a perfect layer that left its fragments no free site, and 3 more layers gave no value. The 10 chances that a precursor reacts at a collision were 4.2 decades off, too high in 8, which misses, and is no better than guessing one value for all (rev-vdW-DF2 was 4.0 decades off, too high in 8, and misses). About half of those references are our estimates from the dose that saturates a face, whereas the calculation is for its best site. The 12 chances that H₂ or CH₄ reacts at a collision with a metal were 1.6 decades off, too high in 12, which passes (rev-vdW-DF2 was 1.0 decades off, too high in 10, and passes). The 43 full layers' densities were 27% off, which misses. On metals the outcome was right for 42 of 43 molecules that react on heating, and 18 of 27 that leave whole, which misses. Another 5 of its slowest cases hadn't ended. No rate was checked for a precursor of Mo, Ru or Hf, on a native oxide, or for any precursor on a layer.", "definitions": "Energies are electronic ones, in eV, with no zero-point term. A binding energy, a top and a reaction energy count from the surface and the molecule apart, and are negative where they lie lower. A reaction's top is its highest saddle, or what stands in for one, and its products may lie higher still. Its barrier is that top above the whole molecule's bound state, as it's given. No barrier was searched between that state and the gas or a path's start, so the desorption barrier is taken as the binding's size. A reaction's values are those of the site where its path was followed, and its product may lie lower at another. A table of the fastest reaction's rates takes each method's own fastest at each temperature. But on a layer each reaction's way in from the gas was followed too, and gives the top where it's the harder step. A layer's loss counts from the intact layer, with any co-reactant apart. It's that of one of the better-held molecules, so a weaker one may go sooner, and the last ones later. A method that has no value for it is given r²SCAN+rVV10's in the fates. Those and the uptakes are a freshly dosed layer's, before any co-reactant. A star marks what is bound to the surface, and ·H a molecule or ligand that has taken up a hydrogen.", "rates": {"about": "Rates are by transition-state theory, from each named method's energies on r²SCAN+rVV10's structures, with a value for each temperature. The spread is the range of the methods' logarithms. rev-vdW-DF2 and optB88-vdW are close kin, so their agreement shows little. Gases are ideal, with their translation, rigid rotation, symmetry number and spin. Calculated vibrations are r²SCAN+rVV10's harmonic ones, of the whole molecule and of the surface's light atoms that it engages. A small imaginary one counts as real, and any under 50 cm⁻¹ is raised to that. Estimated vibrations come from a rule of ours, which turns a gas's rigid motions into soft vibrations and is fitted to calculated ones, so their prefactors are only typical ones. On 919 calculated states, most of them outside that fit, it misses the free energy's thermal part by 12% on average (about 13-fold in a rate at 280 °C), and by far more with bulky ligands, so it's shifted to match a like calculated state where there is one. For a bulky precursor that is bonded or reacting on an insulator's layer, that shift instead comes from fits of ours to how tightly its structure is held, made on about 4,000 calculated states. With each face left out in turn, they miss those states' thermal part by 5% on average (about threefold in a rate at 250 °C). They're less sure in the most crowded states, and at a top that is no saddle. On a conductor's layer the same fits are used, and are less sure, since they were made on insulators. They're corrected there by half of their mean miss on the clean face, for that precursor or else for others. Every site is taken to cover 0.2 nm², to match the calculated one, to ignore its neighbours and to trap each molecule that strikes it while it's empty. Desorption follows from that by detailed balance. “At once” marks a constant over kT/h, about 10¹³ s⁻¹, where this theory fails and no spread is given. A reaction's rate is how fast an unreacted site is converted for good, if that were its only reaction. A product can fall back until its by-product leaves, or until a further step uses it up, which is assumed to take a second. Only the time that a site spends unreacted is counted, so a rate can exceed that step's. A layer's group that leaves as a molecule counts as lost only once it's in the gas. An H atom that splits off an arriving molecule on a metal is assumed not to return. The rate includes the wait for a molecule, so it can't exceed the collisions, and methods that all reach that limit may still differ on the barrier. Tunnelling, other conformers and a weakly bound molecule's free gliding are left out, so the spread isn't the whole error. These are single steps on an ideal face, and not rates of growth.", "celsius": [150, 250, 350], "pressures_Pa": {"precursor": 10, "inhibitor": 100, "co-reactant": 100}}, "surfaces": {"Ru(0001)": {"is": "bare Ru(0001)", "work_function_eV": {"r²SCAN+rVV10": 5.15}}, "HfO₂": {"is": "amorphous HfO₂ with 6.7 OH per nm²", "note": "This is one patch of 1.2 nm² of one glass, whose sites differ from each other and from other patches'.", "slab's_band_edges_from_the_vacuum_eV": {"r²SCAN+rVV10": {"highest_filled": -5.69, "lowest_empty": -1.4}, "HSE06-D3(BJ)": {"highest_filled": -6.39, "lowest_empty": -1.07}}}}, "precursor_on_the_clean_surfaces": {"Ru(0001)": {"cell": "1.01 nm², 64 atoms before the gas, 3×3 k-points and 540 eV", "doubts": ["Some of these results are doubtful; see the notes after them."], "whole_molecule": {"held_by": "10 bonds between its C and the face's Ru, 3 bonds between its Ru and the face's Ru and 1 bond between its O and the face's Ru", "shortest_distances_Å": {"its C to the face's Ru": 2.0, "its Ru to the face's Ru": 2.66, "its O to the face's Ru": 2.19}, "its_most_stretched_bond": "Ru–C, by 61%", "bader_charge_of_the_bound_molecule_e": -1.39, "binding_energy_eV": {"r²SCAN+rVV10": -4.17, "rev-vdW-DF2": -3.54, "optB88-vdW": -3.2, "spread": "0.97 eV (23%)"}, "vibrations": "calculated", "desorption": {"log10_prefactor_per_second_at_250_C": 18.9, "log10_rate_constant_per_second": {"r²SCAN+rVV10": [-32.3, -22.5, -15.8], "rev-vdW-DF2": [-24.7, -16.3, -10.7], "optB88-vdW": [-20.7, -13.1, -8.0], "spread": [11.6, 9.4, 7.8]}}}, "fastest_reaction_by_r²SCAN+rVV10_at_250_C": {"equation": "Ru(tmm)(CO)₃ → C₇H₅O₃Ru* + H*, by C–H scission", "doubts": ["Its top is the highest structure on the lowest way through all that DFT's search calculated, and may be no true saddle.", "Some of these results are doubtful; see the notes after them."], "sort": "scission of one of its C–H bonds", "lengths_at_its_top_Å": {"C–H, parting": 1.57}, "bader_charge_of_the_gas's_atoms_at_its_end_e": -1.74, "barrier_eV": {"r²SCAN+rVV10": 0.26, "rev-vdW-DF2": 0.26, "optB88-vdW": 0.31, "spread": "0.05 eV (19%)"}, "top_eV": {"r²SCAN+rVV10": -3.91, "rev-vdW-DF2": -3.27, "optB88-vdW": -2.89, "spread": "1.02 eV (26%)"}, "vibrations": "calculated", "log10_prefactor_per_second_at_250_C": 13.1, "notes_on_the_results": {"doubts": ["An approximate top stands in for its transition state, so its rate is rough."]}}, "other_reactions": [{"equation": "Ru(tmm)(CO)₃ → Ru(tmm)(CO)₂* + CO*", "doubts": ["Some of these results are doubtful; see the notes after them."], "notes_on_the_results": {"doubts": ["At 250 °C its product mostly falls back.", "Its top has no imaginary vibration among the atoms that were moved, so it's very flat, or needs more of the face to move.", "Its reaction energy is that of a lower form of the product, to which no way was calculated."]}}], "notes_on_the_results": {"doubts": ["The bound molecule has a bond far longer than in the gas (Ru–C, by 61%), so it's only loosely called whole. Its binding, and the barriers that count from it, are those of a molecule that has already opened or partly come apart."]}}}, "inhibitor_on_the_clean_surfaces": {"Ru(0001)": {"cell": "1.01 nm², 64 atoms before the gas, 3×3 k-points and 510 eV", "whole_molecule": {"held_by": "6 bonds between its C and the face's Ru", "shortest_distances_Å": {"its C to the face's Ru": 2.1}, "its_most_stretched_bond": "C–C, by 18%", "bader_charge_of_the_bound_molecule_e": -0.62, "binding_energy_eV": {"r²SCAN+rVV10": -3.57, "rev-vdW-DF2": -3.21, "optB88-vdW": -3.04, "spread": "0.53 eV (15%)"}, "vibrations": "calculated", "desorption": {"log10_prefactor_per_second_at_250_C": 18.8, "log10_rate_constant_per_second": {"r²SCAN+rVV10": [-23.7, -15.5, -10.0], "rev-vdW-DF2": [-19.3, -12.0, -7.1], "optB88-vdW": [-17.3, -10.4, -5.7], "spread": [6.4, 5.1, 4.3]}}}, "fastest_reaction_by_r²SCAN+rVV10_at_250_C": {"equation": "hexyne → C₆H₉* + H*, by C–H scission", "doubts": ["Some of these results are doubtful; see the notes after them."], "sort": "scission of one of its C–H bonds", "lengths_at_its_top_Å": {"C–H, parting": 1.59}, "bader_charge_of_the_gas's_atoms_at_its_end_e": -0.98, "barrier_eV": {"r²SCAN+rVV10": 0.36, "rev-vdW-DF2": 0.35, "optB88-vdW": 0.42, "spread": "0.07 eV (19%)"}, "top_eV": {"r²SCAN+rVV10": -3.21, "rev-vdW-DF2": -2.86, "optB88-vdW": -2.62, "spread": "0.59 eV (18%)"}, "reaction_energy_eV": {"r²SCAN+rVV10": -3.83, "rev-vdW-DF2": -3.44, "optB88-vdW": -3.21, "spread": "0.62 eV (16%)"}, "vibrations": "calculated", "log10_prefactor_per_second_at_250_C": 13.2, "notes_on_the_results": {"doubts": ["By r²SCAN+rVV10 at 250 °C its H could return within a second, so its rate holds only if that H is carried off.", "Its reaction energy is that of a lower form of the product, to which no way was calculated."]}}, "log10_rate_of_the_fastest_reaction_per_site_per_second": {"r²SCAN+rVV10": [5.5, 5.4, 5.4], "rev-vdW-DF2": [5.5, 5.4, 5.4], "optB88-vdW": [5.5, 5.4, 5.4], "spread": [0.0, 0.0, 0.0]}}, "HfO₂": {"cell": "1.19 nm², 105 atoms before the gas, 1×1 k-points and 540 eV", "whole_molecule": {"held_by": "no bond or hydrogen bond, going by distances", "shortest_distances_Å": {"its C to the face's Hf": 2.91}, "bader_charge_of_the_bound_molecule_e": 0.02, "binding_energy_eV": {"r²SCAN+rVV10": -0.95, "rev-vdW-DF2": -0.77, "optB88-vdW": -1.01, "HSE06-D3(BJ)": -1.05, "ωB97M-V": -1.04, "spread": "0.28 eV (29%)"}, "vibrations": "calculated", "desorption": {"log10_prefactor_per_second_at_250_C": 17.0, "log10_rate_constant_per_second": {"r²SCAN+rVV10": [6.9, 8.8, 10.1], "rev-vdW-DF2": [9.0, 10.6, 11.6], "optB88-vdW": [6.2, 8.3, 9.6], "HSE06-D3(BJ)": [5.7, 7.9, 9.3], "ωB97M-V": [5.9, 8.0, 9.4], "spread": [3.3, 2.7, 2.3]}}}, "fastest_reaction_by_r²SCAN+rVV10_at_250_C": {"equation": "O–H* + hexyne → O–(hexyne·H)*", "doubts": ["Some of these results are doubtful; see the notes after them."], "sort": "addition of the face's O–H across its C≡C bond", "lengths_at_its_top_Å": {"O–H, parting": 0.99, "O–H, forming": 1.73, "O–C, forming": 2.08}, "bader_charge_of_the_gas's_atoms_at_its_end_e": 0.55, "barrier_eV": {"r²SCAN+rVV10": 1.72, "rev-vdW-DF2": 1.65, "optB88-vdW": 1.7, "HSE06-D3(BJ)": 1.89, "ωB97M-V": 1.97, "spread": "0.32 eV (19%)"}, "top_eV": {"r²SCAN+rVV10": 0.77, "rev-vdW-DF2": 0.88, "optB88-vdW": 0.69, "HSE06-D3(BJ)": 0.84, "ωB97M-V": 0.93, "spread": "0.24 eV (31%)"}, "reaction_energy_eV": {"r²SCAN+rVV10": -1.93, "rev-vdW-DF2": -1.78, "optB88-vdW": -1.92, "HSE06-D3(BJ)": -2.05, "ωB97M-V": -1.83, "spread": "0.27 eV (14%)"}, "vibrations": "calculated", "log10_prefactor_per_second_at_250_C": 10.8, "notes_on_the_results": {"doubts": ["Its top is that of an earlier step, on the one way that DFT traced back from its path's start, and another way might be lower."]}}, "log10_rate_of_the_fastest_reaction_per_site_per_second": {"r²SCAN+rVV10": [-10.8, -8.9, -7.6], "rev-vdW-DF2": [-12.0, -9.9, -8.5], "optB88-vdW": [-9.8, -8.1, -6.9], "HSE06-D3(BJ)": [-11.8, -9.6, -8.2], "ωB97M-V": [-12.8, -10.4, -8.9], "spread": [3.0, 2.3, 2.0]}}}, "inhibitor_layers": {"Ru(0001)": {"form": "a layer of C₆H₉ from hexyne, held by C–Ru bonds (hexyne → C₆H₉* + ½ H₂)", "molecules_in_the_cell": 5, "molecules_per_nm2": 3.2, "height_Å": 4.8, "bonds_to_the_face": {"C–Ru": {"for_each_molecule": 6.4, "mean_Å": 2.18}}, "share_of_the_face_hidden_from_above": 0.94, "widest_opening_from_above_Å": 0.9, "widest_opening_with_one_missing_Å": 1.8, "energy_of_adding_the_first_eV": {"r²SCAN+rVV10": -3.16, "rev-vdW-DF2": -2.88, "optB88-vdW": -2.71, "spread": "0.45 eV (14%)"}, "loss_by_H₂": {"equation": "C₆H₉* + H₂ → hexyne + H*", "doubts": ["Some of these results are doubtful; see the notes after them."], "note": "Its top isn't given, as no sound one was located.", "reaction_energy_with_the_by_product_in_the_gas_eV": {"r²SCAN+rVV10": 1.73, "rev-vdW-DF2": 1.53, "optB88-vdW": 1.47, "spread": "0.26 eV (15%)"}, "vibrations": "calculated", "log10_rate_per_molecule_per_second": {"r²SCAN+rVV10": [-13.5, -7.6, -4.6], "rev-vdW-DF2": [-9.5, -5.5, -3.0], "optB88-vdW": [-8.5, -4.9, -2.5], "spread": [5.0, 2.7, 2.1]}, "notes_on_the_results": {"doubts": ["One of its bonds parts where no saddle was located, so its saddle is that of another stage.", "The layer is crowded, in that its weakest molecule gains 1.7 eV less than a lone one in r²SCAN+rVV10. Any one molecule's loss can relieve that, so a fast loss may only thin the layer."]}}}, "HfO₂": {"no_layer": "No layer was built, since by r²SCAN+rVV10 the whole molecule leaves within a second even at 100 °C, and no reaction that was found would leave a lasting product within an hour at 1 kPa and up to 400 °C."}}, "precursor_on_a_full_layer": {"Ru(0001)": {"not_searched": ["No attack on the inhibitor was searched, since none of the usual sorts suits it and this precursor."], "whole_molecule": {"held_by": "no bond or hydrogen bond, going by distances", "shortest_distances_Å": {"its H to an inhibitor's H": 2.21}, "height_of_its_Ru_above_the_undisturbed_layer's_highest_heavy_atom_Å": 2.8, "bader_charge_of_the_bound_molecule_e": -0.02, "binding_energy_eV": {"r²SCAN+rVV10": -0.45, "rev-vdW-DF2": -0.34, "optB88-vdW": -0.52, "spread": "0.18 eV (40%)"}, "vibrations": "estimated", "desorption": {"log10_rate_constant_per_second": {"r²SCAN+rVV10": ["at once", "at once", "at once"], "rev-vdW-DF2": ["at once", "at once", "at once"], "optB88-vdW": [12.7, "at once", "at once"]}}}, "fastest_reaction_by_r²SCAN+rVV10_at_250_C": {"equation": "Ru(tmm)(CO)₃ → C₇H₅O₃Ru* + H*, by C–H scission", "doubts": ["Some of these results are doubtful; see the notes after them."], "sort": "scission of one of its C–H bonds", "lengths_at_its_top_Å": {"C–H, parting": 1.68}, "barrier_eV": {"r²SCAN+rVV10": 1.91, "rev-vdW-DF2": 2.06, "optB88-vdW": 2.13, "spread": "0.22 eV (12%)"}, "top_eV": {"r²SCAN+rVV10": 1.45, "rev-vdW-DF2": 1.72, "optB88-vdW": 1.6, "spread": "0.27 eV (19%)"}, "reaction_energy_eV": {"r²SCAN+rVV10": 0.57, "rev-vdW-DF2": 0.87, "optB88-vdW": 0.72, "spread": "0.30 eV (53%)"}, "vibrations": "estimated", "log10_prefactor_per_second_at_250_C": 11.4, "notes_on_the_results": {"doubts": ["By r²SCAN+rVV10 at 250 °C its H could return within a second, so its rate holds only if that H is carried off.", "The search moved inhibitors by up to 2.1 Å across the face, and the energies include that. No barrier to those moves was calculated, so the layer may block more than this shows."]}}, "log10_rate_of_the_fastest_reaction_per_site_per_second": {"r²SCAN+rVV10": [-17.9, -15.0, -12.9], "rev-vdW-DF2": [-20.9, -17.1, -14.6], "optB88-vdW": [-17.3, -14.2, -12.3], "spread": [3.6, 2.9, 2.3]}, "other_reactions": [{"equation": "Ru(tmm)(CO)₃ → Ru(tmm)(CO)₂* + CO*", "r²SCAN+rVV10": {"reaction_energy_eV": -0.48}}]}}, "precursor_on_a_layer_with_one_molecule_missing": {"Ru(0001)": {"not_searched": ["No attack on the inhibitor was searched, since none of the usual sorts suits it and this precursor."], "whole_molecule": {"held_by": "no bond or hydrogen bond, going by distances", "shortest_distances_Å": {"its H to an inhibitor's H": 2.08}, "height_of_its_Ru_above_the_undisturbed_layer's_highest_heavy_atom_Å": 2.1, "bader_charge_of_the_bound_molecule_e": -0.02, "binding_energy_eV": {"r²SCAN+rVV10": -0.55, "rev-vdW-DF2": -0.39, "optB88-vdW": -0.61, "spread": "0.22 eV (40%)"}, "vibrations": "estimated", "desorption": {"log10_rate_constant_per_second": {"r²SCAN+rVV10": [12.4, "at once", "at once"], "rev-vdW-DF2": ["at once", "at once", "at once"], "optB88-vdW": [11.6, 12.8, "at once"]}}}, "fastest_reaction_by_r²SCAN+rVV10_at_250_C": {"equation": "Ru(tmm)(CO)₃ → C₇H₅O₃Ru* + H*, by C–H scission", "doubts": ["Some of these results are doubtful; see the notes after them."], "sort": "scission of one of its C–H bonds", "lengths_at_its_top_Å": {"C–H, parting": 1.55}, "barrier_eV": {"r²SCAN+rVV10": 1.2, "rev-vdW-DF2": 1.31, "optB88-vdW": 1.48, "spread": "0.28 eV (23%)"}, "top_eV": {"r²SCAN+rVV10": 0.65, "rev-vdW-DF2": 0.92, "optB88-vdW": 0.87, "spread": "0.27 eV (42%)"}, "reaction_energy_eV": {"r²SCAN+rVV10": 0.05, "rev-vdW-DF2": 0.36, "optB88-vdW": 0.34, "spread": "0.31 eV"}, "vibrations": "estimated", "log10_prefactor_per_second_at_250_C": 11.6, "notes_on_the_results": {"doubts": ["By r²SCAN+rVV10 at 250 °C its H could return within a second, so its rate holds only if that H is carried off."]}}, "log10_rate_of_the_fastest_reaction_per_site_per_second": {"r²SCAN+rVV10": [-8.1, -7.0, -6.1], "rev-vdW-DF2": [-11.3, -9.5, -8.3], "optB88-vdW": [-10.7, -9.1, -7.9], "spread": [3.2, 2.5, 2.2]}}}, "comparison": {"about": "These are calculated steps on ideal slabs, and no forecast of whether or where a film grows, even where the methods agree. A rule that we built on such steps called 22 of 50 published cases of selective deposition rightly (44%), where always saying “no selectivity” gets 25. What follows comes from the same states as the rates above. The precursor's uptake is how often an empty site gains it for at least a second. Where the bound molecule stays that long, every collision is assumed to count, less any that a calculated saddle before that state turns back. Otherwise it's the collisions times the chance of its likeliest reaction that leaves its central atom there. It has a range where a product can fall back or carry that atom off, or where the whole molecule, if it ignored its neighbours, would fill most sites but leaves within a second, as the further step that uses that state up takes a second or no time. Where r²SCAN+rVV10 has a by-product leave within that second, its calculated exit is the further step, and gives no range. By our own criterion the inhibitor stays where a lone molecule takes the layer's form within 100 s at 100 Pa, and then can't return to the gas within a second. A form that loses an H to a metal, or an acidic one to a bare metallic nitride's N or a metal's adsorbed O (whose hop to the metal is assumed), stays instead unless it's over 0.2 eV uphill in free energy, with that H adsorbed or gone as H₂ at 0.1 Pa, and always where we lack the H's energy. The layer is then taken to be complete, unless heat removes one of its molecules, or takes one over the top of a scission on a metal (other than a β hydrogen's), within a second, which may only thin it, and the precursor then has no rate. Nor has it where a form that wouldn't last crosses such a top, or loses one of two fragments other than H, sooner than it returns to the gas. Otherwise, where no form stays the surface is taken to be clean, though a few molecules may still break there, and where only another form does, whose layer wasn't calculated, the precursor has no rate. A layer is full by our own cut-off on what a further molecule gains, and a missing molecule's site is as it was before the inhibitor came. Further bonds, cross-links and reactions of a molecule's leftover ligands are left out, and only a few sorts of loss were searched. A form that has given off a by-product is assumed not to return, though on a hydroxylated oxide it might, by taking a neighbouring OH's proton.", "the_inhibitor's_fate": {"Ru(0001)": {"note": "These leave out its decomposition, which has no calculated rate.", "r²SCAN+rVV10": ["stays unless it decomposes", "stays unless it decomposes", "stays unless it decomposes"], "rev-vdW-DF2": ["stays unless it decomposes", "stays unless it decomposes", "stays unless it decomposes"], "optB88-vdW": ["stays unless it decomposes", "stays unless it decomposes", "stays unless it decomposes"]}, "HfO₂": {"r²SCAN+rVV10": ["reacts too slowly to stay", "reacts too slowly to stay", "reacts too slowly to stay"], "rev-vdW-DF2": ["reacts too slowly to stay", "reacts too slowly to stay", "reacts too slowly to stay"], "optB88-vdW": ["reacts too slowly to stay", "reacts too slowly to stay", "reacts too slowly to stay"], "HSE06-D3(BJ)": ["reacts too slowly to stay", "reacts too slowly to stay", "reacts too slowly to stay"], "ωB97M-V": ["reacts too slowly to stay", "reacts too slowly to stay", "reacts too slowly to stay"]}}, "log10_of_the_precursor's_uptake_on_Ru(0001)_over_that_on_HfO₂": {"without the inhibitor": {"r²SCAN+rVV10": ["10.0 to 11.7", "9.2 to 12.1", "8.6 to 10.8"], "rev-vdW-DF2": ["12.8 to 15.3", "11.4 to 13.8", "10.5 to 12.3"], "optB88-vdW": ["9.5 to 11.4", "8.8 to 10.8", "8.3 to 9.8"], "spread": [3.9, 3.0, 2.5]}}, "at_250_C": {"the inhibitor": "By r²SCAN+rVV10, on Ru(0001) the inhibitor stays unless it decomposes, and on HfO₂ it reacts too slowly to stay. On Ru(0001) one more molecule would still lower the free energy, by about 0.1 eV, so a real layer may be denser, and may block better. On Ru(0001) no rate is given for the layer's loss by heat. The film's own surface is like Ru(0001), so in this model further doses of the inhibitor would fare on the film as they do there.", "without the inhibitor": "By r²SCAN+rVV10, on Ru(0001) the precursor binds by 4.2 eV and stays, and is assumed to be taken up at every collision, which is an upper limit, as any barrier on its way in is left out. On Ru(0001) its bound state already has a bond far longer than in the gas, and so is partly reacted. On HfO₂ the precursor is taken up by reacting (Ru(tmm)(CO)₃ → Ru(tmm)(CO)₂* + CO), at about 10^-8 s⁻¹, or at about 10^-5 s⁻¹ if the product of another path (O–H* + Ru(tmm)(CO)₃ → O–Ru(CO)₃(tmm·H)*), which can fall back, is used up at once. Its calculated uptake is at least tenfold faster on Ru(0001) by all 3 methods."}}, "run_times": {"about": "Measured hours of all the calculations that this pair draws on, most of which other records share. A card is a GPU.", "programs": ["dft", "dft", "PET-MAD-S 1.6.0", "simple-dftd3 1.7"], "r²SCAN+rVV10": {"core_hours": 1208.59, "card_hours": 1.6}, "rev-vdW-DF2": {"core_hours": 185.75}, "optB88-vdW": {"core_hours": 183.97}, "HSE06-D3(BJ)": {"core_hours": 6.6, "card_hours": 0.09}, "ωB97M-V": {"core_hours": 21.78, "card_hours": 0.23}, "searches, and other runs": {"core_hours": 428.9, "card_hours": 0.25}}}